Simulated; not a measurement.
{"formula": "Tl2ScPuS4", "space_group": "P2/m", "property": "electric field gradients and quadrupole couplings", "method": {"name": "r²SCAN+rVV10", "program": "dft", "known_error": "In our tests on 74 crystals, none a known magnet or with a U, 83 quadrupole couplings lay typically 10% from the measured ones, but small ones can be far off, and in four salts with nearly degenerate d orbitals Fe's Mössbauer splittings were mostly 1.6 to 3 times too large."}, "notes": ["The gradients are for atoms at rest. Vzz is the tensor's principal value of largest size. A coupling is the size of eQVzz/h, for the isotope's tabulated quadrupole moment Q (Stone, IAEA, INDC(NDS)-0833, 2021). A site's number counts its element's sites in the structure's order.", "Spin–orbit coupling is left out, which can move the gradients at and beside Tl and Pu. In our tests it moved some heavy elements' by next to nothing, and Bi's in Bi₂Se₃ by over half.", "We haven't compared a gradient at Tl1 and Tl2 with measurement, so the known error doesn't cover it.", "The gradients are those of the magnetic state, whose order, uneven filling of the orbitals or slight distortion can give a site a gradient or an asymmetry that the structure's symmetry forbids. Where it makes a site's atoms differ, the largest is given. An NQR line leaves out the hyperfine field of that order, which would split it.", "The remaining notes are on the crystal's structure and ground state.", "A partly filled 5f shell has several states in r²SCAN, and a calculation can end in one that is up to 0.1 eV per atom above the lowest, with another gap and another ranking of the magnetic orders.", "r²SCAN puts the filled 5f levels of plutonium too high and the empty ones too low, so the real gap may be much wider than r²SCAN's.", "With spin–orbit coupling a gap in r²SCAN+rVV10 is usually too narrow, so it needn't be nearer the real one than the gap without.", "r²SCAN+rVV10 can choose the wrong magnetic order, or give one to a crystal that really has none."], "caution": "The crystal's structure or ground state is in some doubt; see the notes after the results.", "structure": {"cell": {"a": 6.862, "b": 3.922, "c": 7.723, "beta": 106.69}, "sites": [["Tl", "1a", 0, 0, 0], ["Tl", "1e", 0.5, 0.5, 0], ["Sc", "1f", 0, 0.5, 0.5], ["Pu", "1g", 0.5, 0, 0.5], ["S", "2m", 0.2151, 0, 0.6923], ["S", "2n", 0.2493, 0.5, 0.301]], "relaxed_in": "r²SCAN+rVV10", "starting_structure": "a calculated one from the Alexandria database"}, "values": {"sites": {"Tl1": {"Vzz_1e21_V_per_m2": -8.66, "asymmetry": 0.09}, "Tl2": {"Vzz_1e21_V_per_m2": -6.48, "asymmetry": 0.05}, "Sc": {"Vzz_1e21_V_per_m2": 0.85, "asymmetry": 0.64, "Vzz_axis": "at 89° to its shortest bond (to S)", "isotope": "45Sc", "quadrupole_coupling_size_MHz": 4.53, "highest_NQR_line_MHz": 0.928}, "Pu": {"Vzz_1e21_V_per_m2": null}, "S1": {"Vzz_1e21_V_per_m2": -2.27, "asymmetry": 0.26, "isotope": "33S", "quadrupole_coupling_size_MHz": 3.8, "highest_NQR_line_MHz": 1.92}, "S2": {"Vzz_1e21_V_per_m2": 2.2, "asymmetry": 0.61, "isotope": "33S", "quadrupole_coupling_size_MHz": 3.68, "highest_NQR_line_MHz": 1.95}}}, "ground_state": {"method": "r²SCAN+rVV10", "program": "dft", "energy_above_hull_meV_per_atom": 19, "magnetic_order": "antiferromagnetic"}, "notes_on_the_results": {"notes": ["In 10²¹ V/m², Vzz comes out as +17.3 (asymmetry 0.17) at Pu. That isn't given as a value, since the f shell may be partly filled, and this calculation can't be relied on for which of its orbitals are filled.", "The remaining notes are on the crystal's structure and ground state.", "The ground state's moments on plutonium are the spins alone, without the orbital moments that spin–orbit coupling brings. The real moments on plutonium, and their order, may be quite different, or they may vanish."]}, "run_times": {"this_property": ["r²SCAN+rVV10 single point with electric field gradients (16 atoms, 105 k-points, spin-polarised): 55 s on 16 vCPUs (AMD EPYC)."]}}